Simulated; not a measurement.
{"formula": "Cs2AgCuF6", "space_group": "I4/mmm", "property": "magnetic ordering temperature, exchange couplings and magnons", "method": {"name": "r²SCAN+U (U = 3 eV on Cu) fit to collinear orders' energies, with a classical Monte Carlo", "program": "The DFT code and UppASD 6.0.2", "known_error": "Our tests had too few crystals with such spins to give its error."}, "notes": ["The couplings are from the energies of collinear orders, with the relaxed crystal held. 16 runs were made, in cells of up to 20 atoms. The k-meshes have 64 to 125 points.", "The Curie–Weiss temperature is much rougher than an ordering temperature, and can have the wrong sign where couplings compete.", "With the same couplings, quantum spins S would have mean-field and Curie–Weiss temperatures (S + 1)/S times as large as these classical ones.", "With a U the couplings and magnons may still be too strong. Classical spins order too low, which can hide that in the temperature.", "The remaining notes are on the crystal's structure and ground state.", "r²SCAN+U can choose the wrong magnetic order, or give one to a crystal that really has none.", "Where Cu is beyond divalent, the gap and the moments can be false: r²SCAN with a U gave both to LaCuO₃, whose films are paramagnetic metals (Wang et al., arXiv:2504.07369, 2025)."], "caution": "The crystal's structure or ground state is in some doubt; see the notes after the results.", "structure": {"cell": {"a": 6.1, "c": 8.943}, "sites": [["Cs", "4d", 0, 0.5, 0.25], ["Ag", "2a", 0, 0, 0], ["Cu", "2b", 0, 0, 0.5], ["F", "4e", 0, 0, 0.2293], ["F", "8h", 0.278, 0.278, 0]], "relaxed_in": "r²SCAN+U (U = 3 eV on Cu)", "starting_structure": "a calculated one from the Open Quantum Materials Database"}, "values": {"neel_temperature_K": null}, "ground_state": {"method": "r²SCAN+U", "program": "dft", "energy_above_hull_meV_per_atom": 9, "magnetic_order": "antiferromagnetic"}, "notes_on_the_results": {"notes": ["Without a U, this fit gave KCuF₃ five times its measured temperature, so with spins on Cu none of the figures below is given as a value.", "They are fitted to E = −Σ J e·e over pairs of unit vectors, so a positive J favours parallel spins. There are 9 couplings, out to 8.6 Å, which take in those of longer bonds. Of the couplings, 2 are too small to tell from none, and taken as none. The fit misses the energies by 0.55 meV per spin, where those energies span 68 meV per spin. With only 7 of the couplings it misses by 0.89, so the others may be standing in for something else, and the results are rough. The spins are Ag 1.0 and Cu 1.0 μB, by the orders' net moments. Divalent silver is like divalent copper, for which KCuF₃ came out over four times too warm, and it has hardly been tested here.", "The chief couplings in meV, each with the first atom's number of such neighbours and how their spins lie: Ag–Cu −13.2 (4 at 4.31 Å, opposed), +7.3 (2 at 4.47 Å, parallel), +0.12 (8 at 7.56 Å, parallel); Ag–Ag −1.9 (4 at 6.10 Å, parallel), −1.5 (8 at 6.21 Å, opposed), −0.9 (4 at 8.63 Å, parallel); Cu–Cu −4.1 (4 at 6.10 Å, parallel).", "All of one atom's couplings add up to: Ag +68.5, Cu +51.9 meV. In such a sum each counts as positive where it favours this order. In the model, parallel spins lie 59 meV per spin above this order, with the structure held.", "In the model this order is stable against every small turn, so no spiral, canting or other order lies lower.", "In a classical Monte Carlo (UppASD) it orders at 158 K, against 235 K in mean field. The Curie–Weiss temperature is −220 K for these classical spins.", "Magnons, by UppASD's linear spin-wave theory without anisotropy: their band is 153 meV wide, and long waves travel at 47 km/s in the fastest direction and 38 in the slowest.", "The remaining notes are on the crystal's structure and ground state.", "The crystal has moments on Ag, which has no U, and in our tests on such compounds so narrow a gap in r²SCAN+U was typically a seventh of HSE06's."]}, "run_times": {"this_property": ["r²SCAN+U single point, 7 runs (spin-polarised): from 12 s (10 atoms, 5×5×5 k-mesh) to 31 s (20 atoms, 64 k-points) on 4 vCPUs, summing to 2.6 min.", "r²SCAN+U single point, 9 runs (20 atoms, spin-polarised): from 8 s to 29 s (both of those: 64 k-points) on 16 vCPUs, summing to 2.1 min.", "UppASD, classical Heisenberg Monte Carlo temperature scan with the model's ground state and spin waves (4 spins and 48 couplings per cell, supercells of some thousands of spins): 18 s on 16 vCPUs (AMD EPYC).", "Together these used 48 vCPU-minutes."]}}